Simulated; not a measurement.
{"formula": "AuOCl", "space_group": "R-3", "property": "infrared spectrum", "method": {"name": "r²SCAN, from the harmonic vibrations at Γ and the Born charges", "program": "dft", "known_error": "In our tests of r²SCAN on 200 measured infrared and Raman lines of 41 crystals, half of the frequencies were within 1.6% and nine in ten within 7%, soft ones worst, but no intensity was compared with a measurement."}, "notes": ["By symmetry, the optical modes are 9Ag + 9Eg, seen in Raman spectra alone; and 8Au + 8Eu, seen in infrared spectra alone.", "Only a few kinds of bond are examined in naming a mode's motion, so it may also stretch others.", "The lines are at their harmonic, transverse frequencies. Stability away from Γ wasn't calculated. Intensities are areas, averaged over directions and for a mole of the formula as it's written. A relative one has the largest as 100, and is null where symmetry forbids the line. Brackets give the direction of the field that is absorbed. Only the main shares of the kinetic energy are given.", "The values leave out spin–orbit coupling.", "The remaining notes are on the crystal's structure and ground state.", "In our tests on compounds of Rh, Ir, Pd, Pt or Au with oxygen or a halogen, the gap in r²SCAN was typically 30 to 50% narrower than HSE06's, which may itself be too wide."], "structure": {"cell": {"a": 13.684, "c": 6.468}, "sites": [["Au", "18f", 0.0588, 0.4698, 0.1733], ["O", "18f", 0.0118, 0.5857, 0.1165], ["Cl", "18f", 0.0681, 0.1822, 0.8009]], "relaxed_in": "r²SCAN", "starting_structure": "a measured one from the Crystallography Open Database"}, "values": {"infrared_active_lines": 16, "strongest_line_cm-1": 625, "its_intensity_km_per_mol": 223, "total_intensity_km_per_mol": 635, "highest_polar_longitudinal_frequency_cm-1": 641, "lines": [{"frequency_cm-1": 68, "symmetry": "Ag", "relative_intensity": null, "raman_active": true, "kinetic_energy": "Au 55%, Cl 38%"}, {"frequency_cm-1": 71, "symmetry": "Eg", "relative_intensity": null, "raman_active": true, "kinetic_energy": "Au 65%, Cl 33%"}, {"frequency_cm-1": 74, "symmetry": "Au (∥ c)", "relative_intensity": 0, "raman_active": false, "kinetic_energy": "Cl 50%, Au 48%"}, {"frequency_cm-1": 75, "symmetry": "Eu (⊥ c)", "relative_intensity": 0, "raman_active": false, "kinetic_energy": "Cl 66%, Au 32%"}, {"frequency_cm-1": 91, "symmetry": "Eu (⊥ c)", "relative_intensity": 0, "raman_active": false, "kinetic_energy": "Au 56%, Cl 39%"}, {"frequency_cm-1": 100, "symmetry": "Ag", "relative_intensity": null, "raman_active": true, "kinetic_energy": "Cl 53%, Au 46%"}, {"frequency_cm-1": 102, "symmetry": "Au (∥ c)", "relative_intensity": 0, "raman_active": false, "kinetic_energy": "Cl 54%, Au 39%"}, {"frequency_cm-1": 105, "symmetry": "Eg", "relative_intensity": null, "raman_active": true, "kinetic_energy": "Cl 70%, Au 27%"}, {"frequency_cm-1": 120, "symmetry": "Eg", "relative_intensity": null, "raman_active": true, "kinetic_energy": "Au 53%, Cl 46%"}, {"frequency_cm-1": 124, "symmetry": "Eu (⊥ c)", "relative_intensity": 0, "raman_active": false, "kinetic_energy": "Cl 62%, Au 37%"}, {"frequency_cm-1": 126, "symmetry": "Au (∥ c)", "relative_intensity": 0, "raman_active": false, "kinetic_energy": "Cl 57%, Au 42%"}, {"frequency_cm-1": 133, "symmetry": "Ag", "relative_intensity": null, "raman_active": true, "kinetic_energy": "Au 59%, Cl 38%"}, {"frequency_cm-1": 136, "symmetry": "Ag", "relative_intensity": null, "raman_active": true, "kinetic_energy": "Cl 62%, Au 38%"}, {"frequency_cm-1": 143, "symmetry": "Eg", "relative_intensity": null, "raman_active": true, "kinetic_energy": "Cl 51%, Au 48%"}, {"frequency_cm-1": 146, "symmetry": "Eu (⊥ c)", "relative_intensity": 2, "raman_active": false, "kinetic_energy": "Au 63%, Cl 33%"}, {"frequency_cm-1": 164, "symmetry": "Au (∥ c)", "relative_intensity": 0, "raman_active": false, "kinetic_energy": "Au 54%, Cl 38%"}, {"frequency_cm-1": 170, "symmetry": "Ag", "relative_intensity": null, "raman_active": true, "kinetic_energy": "Au 73%, Cl 23%"}, {"frequency_cm-1": 199, "symmetry": "Eg", "relative_intensity": null, "raman_active": true, "kinetic_energy": "Au 76%, Cl 18%"}, {"frequency_cm-1": 363, "symmetry": "Au (∥ c)", "relative_intensity": 23, "raman_active": false, "kinetic_energy": "Cl 82%"}, {"frequency_cm-1": 368, "symmetry": "Eu (⊥ c)", "relative_intensity": 2, "raman_active": false, "kinetic_energy": "Cl 67%, O 24%"}, {"frequency_cm-1": 369, "symmetry": "Eg", "relative_intensity": null, "raman_active": true, "kinetic_energy": "Cl 79%, Au 17%"}, {"frequency_cm-1": 373, "symmetry": "Ag", "relative_intensity": null, "raman_active": true, "kinetic_energy": "Cl 75%, O 17%"}, {"frequency_cm-1": 390, "symmetry": "Eu (⊥ c)", "relative_intensity": 10, "raman_active": false, "kinetic_energy": "O 71%, Cl 19%"}, {"frequency_cm-1": 411, "symmetry": "Ag", "relative_intensity": null, "raman_active": true, "kinetic_energy": "O 75%"}, {"frequency_cm-1": 414, "symmetry": "Eg", "relative_intensity": null, "raman_active": true, "kinetic_energy": "O 89%"}, {"frequency_cm-1": 437, "symmetry": "Au (∥ c)", "relative_intensity": 0, "raman_active": false, "kinetic_energy": "O 78%, Au 18%"}, {"frequency_cm-1": 519, "symmetry": "Eg", "relative_intensity": null, "raman_active": true, "kinetic_energy": "O 97%", "motion": "stretches Au–O"}, {"frequency_cm-1": 528, "symmetry": "Ag", "relative_intensity": null, "raman_active": true, "kinetic_energy": "O 97%", "motion": "stretches Au–O"}, {"frequency_cm-1": 550, "symmetry": "Au (∥ c)", "relative_intensity": 70, "raman_active": false, "kinetic_energy": "O 92%", "motion": "stretches Au–O"}, {"frequency_cm-1": 556, "symmetry": "Eu (⊥ c)", "relative_intensity": 66, "raman_active": false, "kinetic_energy": "O 94%", "motion": "stretches Au–O"}, {"frequency_cm-1": 598, "symmetry": "Au (∥ c)", "relative_intensity": 10, "raman_active": false, "kinetic_energy": "O 99%", "motion": "stretches Au–O"}, {"frequency_cm-1": 624, "symmetry": "Ag", "relative_intensity": null, "raman_active": true, "kinetic_energy": "O 95%", "motion": "stretches Au–O"}, {"frequency_cm-1": 625, "symmetry": "Eu (⊥ c)", "relative_intensity": 100, "raman_active": false, "kinetic_energy": "O 92%", "motion": "stretches Au–O"}, {"frequency_cm-1": 635, "symmetry": "Eg", "relative_intensity": null, "raman_active": true, "kinetic_energy": "O 97%", "motion": "stretches Au–O"}]}, "ground_state": {"method": "r²SCAN", "program": "dft", "energy_above_hull_meV_per_atom": 0, "magnetic_order": "none"}, "notes_on_the_results": {"notes": ["The Born charges, as means over directions and each element's atoms, are 2.04 for Au, −1.35 for O and −0.69 for Cl. A line's dipole needn't follow from the mean Born charges, since their principal values run from 0.36 to 3.78 for Au, from −2.05 to −0.08 for O and from −1.39 to −0.31 for Cl."]}, "run_times": {"this_property": ["r²SCAN DFPT Γ-point phonons, permittivity and Born charges with their ground state (18 atoms, 80 k-points, further k-points of its own for the field's response): 88 s on 16 vCPUs (Intel Xeon)."]}}